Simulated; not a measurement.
{"formula": "AgSbF6", "space_group": "P4_2/mcm", "property": "relaxed structure and formation energy", "method": {"name": "r²SCAN", "program": "dft", "known_error": "On oxides and halides in our tests, it missed measured formation enthalpies by 0.07 eV per atom and volumes by 1% on average. Its competing phases and elements may have used any of our builds. Put on one zero, their energies agreed within 0.13 meV per atom in nine of ten, but about one magnetic run in fifty ended in another state."}, "notes": ["A learned potential took the relaxation's first steps, and DFT finished it. No distortion of lower symmetry was looked for, except any that an order of spins or orbitals brings, so the crystal may be unstable against one.", "The values with spin–orbit coupling rest on a further run, with no atom moved. All the others leave it out.", "The hull is built from a list of measured and predicted phases of these elements, in the same method. Most of those were relaxed by a learned potential and then loosely by DFT, which in a few left the potential's cell as it was.", "In our tests the cohesive energies of 22 transition metals missed by 0.4 eV per atom on average, and a compound carries its elements' errors in proportion.", "A label such as F1 counts that element's sites, in the structure's order.", "The formation energy is relative to fcc Ag, rhombohedral Sb and F₂ molecules.", "r²SCAN puts Cu's and Ag's filled d levels too high, so such a compound's gap is typically 1 to 2 eV too narrow, and can close."], "values": {"formation_energy_eV_per_atom": -2.221, "energy_above_hull_meV_per_atom": 0, "cohesive_energy_eV_per_atom": 3.56, "band_gap_eV": 2.25, "gap_is_direct": false, "least_direct_gap_eV": 2.43, "density_g_per_cm3": 4.89, "volume_Å3_per_atom": 14.57, "magnetic_order": "none", "formation_energy_with_spin_orbit_eV_per_atom": -2.213, "band_gap_with_spin_orbit_eV": 2.15, "least_direct_gap_with_spin_orbit_eV": 2.25, "dimensions_of_bonding": 3, "is_polar": false, "nearest_neighbours_Å": {"Sb–F": 1.9, "Ag–F": 2.4}, "neighbours": {"Ag": "8 F (4 at 2.40 and 4 at 2.85 Å) [distorted AgF₈ triangular dodecahedron]", "Sb": "6 F at 1.90 Å [SbF₆ octahedron]", "F1": "1 Sb at 1.90 Å and 2 Ag at 2.85 Å", "F2": "1 Sb at 1.90 Å and 1 Ag at 2.40 Å (Sb–F–Ag 160°)"}, "lowest_mixture_of_other_formulas": [{"formula": "Ag3Sb4F24", "space_group": "I-43d", "share_of_atoms": 0.912, "formation_energy_eV_per_atom": -2.239, "structure_is_from": "the Materials Project"}, {"formula": "Ag2F", "space_group": "P-3m1", "share_of_atoms": 0.055, "formation_energy_eV_per_atom": -0.847, "structure_is_from": "the Materials Project"}, {"formula": "Sb2F7", "space_group": "P2_1/m", "share_of_atoms": 0.033, "formation_energy_eV_per_atom": -2.489, "structure_is_from": "the Materials Project"}], "energy_above_that_mixture_meV_per_atom": -50}, "measured": ["Measured on AgSbF6 (KSbF6 type, cubic, Ia-3): density 4.75 g/cm³ (pycnometry).", "Measured on AgSbF6 (Ia-3): volume 14.70 Å³/atom (diffraction).", "Measured on AgSbF6 (Ia-3): volume 14.93 Å³/atom (diffraction)."], "structure": {"cell": {"a": 4.993, "c": 9.352}, "sites": [["Ag", "2b", 0, 0, 0.25], ["Sb", "2c", 0.5, 0.5, 0], ["F", "4i", 0.2308, 0.2308, 0], ["F", "8o", 0.3083, 0.3083, 0.3579]], "relaxed_in": "r²SCAN", "before_relaxation": {"source": "a calculated one from the Open Quantum Materials Database", "space_group": "P4_2/mcm", "cell": {"a": 4.823, "c": 9.128}, "sites": [["Ag", "2b", 0, 0, 0.25], ["Sb", "2c", 0.5, 0.5, 0], ["F", "4i", 0.2186, 0.2186, 0], ["F", "8o", 0.3026, 0.3026, 0.3524]]}}, "notes_on_the_results": {"notes": ["Through its 8 F, Ag shares edges with 2 Ag, and corners with 8 Sb. Through its 6 F, Sb shares corners with 8 Ag.", "Another structure of this formula, a measured one (COD 1509330) in space group Ia-3, lies 5 meV per atom below the crystal, which counts as a tie, and its volume is about 2% smaller.", "No moments survive from a start with parallel spins.", "The band gap is indirect, from X to Γ. The least direct gap lies at Γ."]}, "run_times": {"relaxation_and_ground_state": ["The learned potential PET-MAD, first guess at the structure, which DFT may not use (16 atoms): 17 s on 4 vCPUs (Intel Xeon).", "r²SCAN single point, 3 runs (16 atoms): from 4 s (36 k-points) to 11 s (192 k-points) on 4 vCPUs, summing to 25 s.", "r²SCAN relaxation (16 atoms, 75 k-points, 5 steps): 19 s on 4 vCPUs (Intel Xeon).", "r²SCAN single point with band energies, 2 runs (16 atoms, 75 k-points): 8 s (bands at 7 k-points) and 16 s (bands at 45 k-points) on 4 vCPUs (Intel Xeon).", "r²SCAN+SOC single point with band energies (16 atoms, 36 k-points, bands at 12 k-points): 11 s on 16 vCPUs (AMD EPYC).", "Together these used 8.6 vCPU-minutes."]}}